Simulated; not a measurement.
{"material": "amorphous SiO₂/largely crystalline HfO₂ with an oxide layer of Tl, at 10.9×10¹⁴ cations/cm²", "family": "thinner and thicker dipole layers between amorphous silica and largely crystalline hafnia", "design": {"dopant": "Tl", "codopant": null, "share": 50, "cations": 12}, "added_cations_1e14_per_cm2": {"Tl": 10.88}, "method": "Learned potentials made this structure. NEP89 quenched the two films, and PET-MAD relaxed them, and then, with every mass set to 25 u, melted the middle of the stack at 5000 K, held it at 3200 K for 4.5 ps, cooled it to 1400 K in 9 ps and then to 100 K, and relaxed it. r²SCAN at 500 eV (PAW, Γ point, dipole correction) then relaxed it for up to 12 steps, towards 0.12 eV/Å. Atoms tagged 0 stayed where the potentials put them, and those tagged 2 moved as one body. The undoped stacks' and crystalline oxides' values were calculated beforehand in the DFT code, with the same PAW files. A threshold shift is the vacuum step of a blank, which is the same stack with a layer of HfO₂, less this stack's. The blank's layer has as many cations as this one. What HSE06 adds to the blank is taken from a blank with eight. No cell was tested for whether bonds still join the silica to the hafnia.", "check_against_measurements": "At this dose the method failed its check. With La, Al and Y, mean shifts from the blank were 0.37 V off, where predicting no shift gives 0.29, though the three came out in the measured order. From the stack with no layer, which wasn't the check's zero, they were 0.20 V off. The measured values were interpolated or scaled from other doses, and the other elements and quantities are unchecked at this one. No measured shift was compared for Tl.", "limits": "There is no silicon channel, gate metal or fixed charge, and the layer was put at the interface by hand. The potentials have no explicit long-range electrostatics. PET-MAD's energies favour large dipoles more than r²SCAN's do, so it probably exaggerates differences between layers. The slab's free faces can set its gap. The melt's height is fixed by an assumed volume for each oxide, which the added thickness mostly repeats.", "note": "This is one small glass. Its step scatters from glass to glass by 0.6 to 1.2 V, depending on the layer, so only the mean of many is a prediction. A state's shares are as the DFT code divides it among the atoms, and another division would give other shares.", "zero_of_the_shifts": "The blank only adds HfO₂ to HfO₂, which should shift nothing, yet its vacuum step lies 0.41 ± 0.05 V from that of the stack with no layer, for an unknown cause. So the zero of these shifts is unsure by about that much, and those from the blank were mostly more negative than the measured ones.", "threshold_shift_of_all_cells_V": {"mean": -1.462, "standard_error": 0.076, "cells": 119, "mean_from_the_stack_with_no_layer": -1.042}, "r2SCAN": {"vacuum_step_hafnia_less_silica_eV": -1.916, "slab_gap_eV": 2.799, "highest_filled_state_shares": {"O": 0.45, "Si": 0.02, "Hf": 0.01, "Tl": 0.51}, "lowest_empty_state_shares": {"O": 0.28, "Si": 0.01, "Hf": 0.05, "Tl": 0.66}, "threshold_shift_V": 0.106, "largest_force_left_eV_per_angstrom": 0.205, "dopants": {"Tl": {"effective_coordination_number": 2.9, "oxygen_bond_angstrom": 2.529, "share_of_its_oxygens_on_Si": 0.62, "share_of_its_oxygens_on_Hf": 0.42}}, "Si_O_Si_bridges": 43, "oxygens_on_one_Si": 10, "O_O_bonds": 0}, "structure_from_the_learned_potentials": {"cell_angstrom": [10.5, 10.5, 31.0], "elements": "O Si Si Si O O O Si O O O Si Si O Si O Si Si Si O Si O O Si O O O Si Si O O O O O Si O O Si O O Si O O O O Si O O Si O O O O Si O Si O O O Si Si O O Si O O O O O O O O Hf O O Hf O O O O Hf O O Hf Hf O Hf O O O Hf O Hf O O O O O Hf O Hf O O O Hf O O Hf O O Hf Hf O O Hf O O O O Hf Hf O O O O Hf O Hf O O Hf O O O Hf O O O Hf O Hf O O Hf Tl O O Tl O Tl Tl Tl Tl Tl Tl O O Tl Tl Tl O Tl", "tags": "111000111110010001101110010110011100010110000011001010110000011100100001212122111212211222111112212121112212111121222211221111222212112222221121111111111111111111", "positions_angstrom": [[4.487, 2.926, 12.385], [4.429, 4.435, 11.752], [6.479, 7.252, 9.518], [1.159, 3.825, 6.275], [6.919, 7.622, 6.291], [6.469, 1.469, 6.512], [10.244, 4.132, 10.194], [9.418, 3.272, 11.314], [10.452, 0.452, 14.402], [7.993, 0.385, 13.474], [5.452, 7.84, 10.571], [8.874, 3.632, 6.601], [10.361, 4.846, 8.776], [5.949, 1.765, 10.461], [3.841, 4.795, 6.079], [1.033, 4.197, 7.862], [7.846, 0.888, 7.19], [7.416, 1.035, 10.29], [6.716, 10.112, 12.721], [4.77, 3.497, 5.68], [7.381, 5.544, 11.689], [9.974, 10.232, 11.756], [10.45, 7.708, 11.524], [8.081, 8.376, 7.175], [1.217, 0.791, 8.512], [8.175, 4.159, 11.874], [1.856, 8.238, 7.693], [3.944, 10.427, 18.166], [2.498, 0.203, 9.77], [8.982, 2.022, 6.894], [10.392, 9.069, 9.145], [5.826, 5.224, 12.109], [8.183, 6.628, 12.586], [6.366, 8.795, 13.504], [2.26, 1.358, 7.409], [3.602, 4.779, 7.678], [3.718, 9.927, 8.902], [9.505, 10.207, 13.343], [2.317, 4.683, 5.487], [8.644, 1.982, 10.714], [4.751, 1.56, 11.542], [7.567, 8.204, 8.734], [1.594, 2.268, 6.26], [10.159, 4.002, 5.649], [4.715, 6.122, 5.757], [6.066, 3.047, 6.563], [3.208, 5.322, 12.236], [7.244, 10.171, 11.163], [0.318, 7.854, 8.168], [0.245, 6.421, 8.942], [1.751, 9.621, 10.714], [8.157, 9.908, 6.634], [3.345, 1.139, 10.807], [4.162, 3.597, 8.621], [10.445, 2.912, 12.474], [9.671, 7.228, 12.933], [7.372, 3.883, 6.039], [3.384, 2.216, 8.222], [7.768, 0.681, 8.775], [3.17, 9.232, 7.526], [5.41, 7.195, 6.767], [4.183, 4.115, 10.134], [7.382, 6.038, 10.152], [0.174, 9.141, 10.782], [5.585, 6.609, 8.282], [2.811, 0.039, 6.633], [5.3, 0.52, 12.678], [9.612, 7.793, 7.048], [8.996, 4.578, 7.923], [4.389, 8.449, 6.835], [5.712, 3.369, 8.135], [0.041, 6.275, 13.859], [4.244, 0.031, 25.085], [0.126, 1.919, 17.926], [5.717, 0.032, 23.7], [3.138, 0.154, 21.341], [2.952, 8.789, 25.457], [8.237, 7.031, 23.505], [5.257, 5.7, 18.128], [7.199, 8.776, 21.838], [0.324, 1.982, 19.891], [8.24, 3.532, 23.506], [4.904, 1.235, 18.471], [4.245, 3.532, 25.087], [6.829, 5.285, 23.991], [2.166, 8.805, 21.636], [0.447, 5.294, 19.877], [5.712, 7.033, 23.697], [0.146, 1.782, 25.508], [0.145, 8.783, 25.51], [5.951, 1.603, 20.172], [9.578, 5.278, 21.548], [8.297, 3.609, 21.385], [10.321, 0.008, 19.98], [1.775, 5.291, 21.852], [2.991, 0.033, 23.499], [5.392, 8.781, 25.513], [9.755, 8.71, 21.564], [9.497, 3.532, 25.088], [4.173, 5.008, 20.956], [1.578, 5.286, 23.986], [1.766, 1.695, 21.741], [6.731, 3.527, 19.908], [9.502, 1.866, 21.491], [1.582, 1.784, 23.984], [0.461, 7.035, 23.695], [7.048, 5.34, 21.825], [6.832, 1.782, 23.993], [7.386, 0.051, 19.822], [9.587, 3.634, 19.743], [6.117, 8.822, 20.018], [8.558, 7.042, 21.382], [5.717, 3.533, 23.7], [5.017, 10.23, 20.968], [1.581, 8.784, 23.983], [0.466, 0.034, 23.694], [0.143, 5.284, 25.51], [5.39, 5.283, 25.513], [0.515, 5.18, 17.888], [2.929, 3.523, 21.418], [9.494, 7.033, 25.087], [8.243, 0.026, 23.507], [7.253, 7.088, 19.741], [1.742, 3.531, 19.816], [4.238, 2.065, 21.124], [8.701, 10.463, 21.42], [2.989, 3.534, 23.503], [9.499, 0.03, 25.086], [8.203, 5.285, 25.461], [8.206, 1.784, 25.462], [0.656, 8.639, 19.762], [2.949, 5.288, 25.456], [4.852, 7.377, 20.668], [7.048, 1.786, 21.897], [6.83, 8.783, 23.99], [2.985, 7.042, 23.501], [0.464, 3.535, 23.695], [2.953, 1.785, 25.456], [4.242, 7.034, 25.086], [5.393, 1.782, 25.513], [3.104, 6.87, 21.394], [0.583, 8.712, 17.83], [8.203, 8.782, 25.463], [5.856, 5.518, 19.932], [9.406, 2.662, 14.49], [4.948, 9.12, 18.359], [1.977, 6.894, 19.753], [9.397, 10.492, 17.048], [9.415, 8.63, 13.752], [6.193, 7.299, 16.419], [3.111, 6.8, 10.038], [8.729, 3.742, 17.448], [2.921, 6.578, 17.392], [1.751, 9.252, 15.236], [4.335, 8.0, 12.741], [9.891, 7.045, 19.723], [3.38, 0.054, 16.672], [9.766, 6.919, 16.657], [4.912, 1.554, 15.502], [1.583, 4.484, 13.764], [2.731, 10.376, 19.353], [1.977, 3.188, 17.058]]}, "structure_after_r2SCAN": {"cell_angstrom": [10.5, 10.5, 31.0], "elements": "O Si Si Si O O O Si O O O Si Si O Si O Si Si Si O Si O O Si O O O Si Si O O O O O Si O O Si O O Si O O O O Si O O Si O O O O Si O Si O O O Si Si O O Si O O O O O O O O Hf O O Hf O O O O Hf O O Hf Hf O Hf O O O Hf O Hf O O O O O Hf O Hf O O O Hf O O Hf O O Hf Hf O O Hf O O O O Hf Hf O O O O Hf O Hf O O Hf O O O Hf O O O Hf O Hf O O Hf Tl O O Tl O Tl Tl Tl Tl Tl Tl O O Tl Tl Tl O Tl", "tags": "111000111110010001101110010110011100010110000011001010110000011100100001212122111212211222111112212121112212111121222211221111222212112222221121111111111111111111", "positions_angstrom": [[4.475, 2.932, 12.378], [4.446, 4.442, 11.746], [6.49, 7.242, 9.511], [1.159, 3.825, 6.275], [6.919, 7.622, 6.291], [6.469, 1.469, 6.512], [10.272, 4.125, 10.192], [9.436, 3.276, 11.31], [10.452, 0.469, 14.358], [7.982, 0.349, 13.473], [5.477, 7.819, 10.583], [8.874, 3.632, 6.601], [10.361, 4.846, 8.776], [5.918, 1.777, 10.445], [3.841, 4.795, 6.079], [1.033, 4.197, 7.862], [7.846, 0.888, 7.19], [7.393, 1.067, 10.27], [6.698, 10.143, 12.678], [4.77, 3.497, 5.68], [7.399, 5.549, 11.666], [9.958, 10.237, 11.728], [10.447, 7.716, 11.488], [8.081, 8.376, 7.175], [1.217, 0.791, 8.512], [8.247, 4.21, 11.902], [1.856, 8.238, 7.693], [4.384, 10.811, 17.968], [2.49, 0.205, 9.76], [8.982, 2.022, 6.894], [10.392, 9.069, 9.145], [5.866, 5.177, 12.087], [8.146, 6.682, 12.56], [6.35, 8.799, 13.435], [2.26, 1.358, 7.409], [3.602, 4.779, 7.678], [3.718, 9.927, 8.902], [9.52, 10.209, 13.319], [2.317, 4.683, 5.487], [8.6, 2.028, 10.707], [4.726, 1.566, 11.532], [7.567, 8.204, 8.734], [1.594, 2.268, 6.26], [10.159, 4.002, 5.649], [4.715, 6.122, 5.757], [6.066, 3.047, 6.563], [3.265, 5.363, 12.253], [7.236, 10.198, 11.138], [0.318, 7.854, 8.168], [0.245, 6.421, 8.942], [1.754, 9.623, 10.714], [8.157, 9.908, 6.634], [3.318, 1.154, 10.802], [4.162, 3.597, 8.621], [10.442, 2.861, 12.462], [9.675, 7.214, 12.873], [7.372, 3.883, 6.039], [3.384, 2.216, 8.222], [7.768, 0.681, 8.775], [3.17, 9.232, 7.526], [5.41, 7.195, 6.767], [4.172, 4.118, 10.134], [7.401, 6.02, 10.124], [0.177, 9.152, 10.766], [5.585, 6.609, 8.282], [2.811, 0.039, 6.633], [5.291, 0.529, 12.663], [9.612, 7.793, 7.048], [8.996, 4.578, 7.923], [4.389, 8.449, 6.835], [5.712, 3.369, 8.135], [0.026, 6.224, 13.754], [4.716, 0.359, 24.872], [0.558, 2.22, 17.715], [6.188, 0.36, 23.487], [3.614, 0.501, 21.136], [3.424, 9.117, 25.244], [8.708, 7.359, 23.292], [5.538, 5.848, 18.033], [7.639, 9.099, 21.614], [0.782, 2.311, 19.662], [8.712, 3.86, 23.294], [5.388, 1.59, 18.255], [4.716, 3.86, 24.874], [7.3, 5.613, 23.778], [2.62, 9.146, 21.422], [0.91, 5.629, 19.668], [6.183, 7.361, 23.484], [0.617, 2.11, 25.295], [0.617, 9.111, 25.297], [6.415, 1.931, 19.972], [10.033, 5.615, 21.327], [8.77, 3.929, 21.17], [10.761, 0.337, 19.801], [2.224, 5.612, 21.644], [3.463, 0.361, 23.286], [5.864, 9.109, 25.3], [10.198, 9.028, 21.367], [9.968, 3.86, 24.875], [4.643, 5.351, 20.846], [2.05, 5.614, 23.773], [2.232, 2.034, 21.55], [7.209, 3.849, 19.717], [9.962, 2.197, 21.282], [2.053, 2.112, 23.771], [0.932, 7.363, 23.482], [7.516, 5.668, 21.636], [7.303, 2.11, 23.78], [7.834, 0.376, 19.601], [10.04, 3.958, 19.533], [6.556, 9.141, 19.766], [8.993, 7.372, 21.151], [6.188, 3.861, 23.487], [5.482, 10.561, 20.752], [2.052, 9.112, 23.77], [0.937, 0.362, 23.481], [0.615, 5.612, 25.297], [5.862, 5.611, 25.3], [0.918, 5.469, 17.698], [3.386, 3.853, 21.205], [9.966, 7.361, 24.874], [8.714, 0.354, 23.294], [7.684, 7.398, 19.516], [2.207, 3.86, 19.599], [4.704, 2.4, 20.92], [9.148, 10.796, 21.203], [3.461, 3.862, 23.29], [9.971, 0.358, 24.873], [8.674, 5.613, 25.248], [8.677, 2.112, 25.249], [1.108, 8.961, 19.6], [3.421, 5.616, 25.244], [5.297, 7.715, 20.449], [7.516, 2.096, 21.692], [7.302, 9.111, 23.777], [3.456, 7.37, 23.288], [0.936, 3.863, 23.482], [3.424, 2.113, 25.243], [4.713, 7.362, 24.872], [5.865, 2.11, 25.3], [3.555, 7.194, 21.173], [1.06, 9.157, 17.681], [8.674, 9.11, 25.25], [6.296, 5.831, 19.762], [9.306, 2.644, 14.449], [5.32, 9.466, 18.171], [2.428, 7.222, 19.546], [9.722, 10.803, 17.054], [9.389, 8.619, 13.71], [7.104, 8.031, 15.469], [3.14, 6.758, 9.944], [9.098, 4.264, 17.278], [3.814, 7.026, 17.109], [2.128, 9.709, 15.294], [4.191, 7.993, 12.673], [10.333, 7.378, 19.495], [3.818, 0.48, 16.481], [10.361, 7.281, 16.492], [5.224, 2.233, 15.513], [1.568, 4.426, 13.693], [3.183, 10.814, 19.161], [2.387, 3.594, 16.876]]}, "run_times": ["melt and quench of 2 cells with the learned potential PET-MAD, 64 runs (162 atoms): 2,665 to 5,609 s each on 4 vCPUs (AMD EPYC, Intel Xeon).", "r²SCAN relaxation, 119 runs (162 atoms): 107 to 829 s each on 16 vCPUs (AMD EPYC, Intel Xeon).", "HSE06 single point, 4 runs (162 atoms): 426 to 900 s each on 16 vCPUs (AMD EPYC, Intel Xeon)."]}